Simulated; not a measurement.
{"formula": "CoPtF6", "space_group": "P-31c", "property": "relaxed structure and formation energy", "method": {"name": "r²SCAN+U (U = 2.3 eV on Co)", "program": "our DFT code", "known_error": "On oxides and halides with a U in our tests, it missed measured formation enthalpies by 0.03 eV per atom and volumes by 1% on average. Its competing phases and elements may have used any of our builds. Put on one zero, their energies agreed within 0.13 meV per atom in nine of ten, but about one magnetic run in fifty ended in another state."}, "notes": ["A learned potential took the relaxation's first steps, and DFT finished it. No distortion of lower symmetry was looked for, except any that an order of spins or orbitals brings, so the crystal may be unstable against one.", "The values with spin–orbit coupling rest on a further run, with no atom moved and the spins started along c. All the others leave it out. In our tests on six compounds, our DFT code and VASP differed by 0.01 eV per atom on average in the coupling's effect on the formation energy.", "The hull is built from a list of measured and predicted phases of these elements, in the same method. Most of those were relaxed by a learned potential and then loosely by DFT, which in a few left the potential's cell as it was.", "The energies of the metals with a U, and of O₂, F₂ and Cl₂, each have a shift that is fitted to measured formation enthalpies.", "In our tests on fluorides of Cr and Co, the method favoured the metal's higher valence by about 0.2 eV per metal atom, which bears on the energy above the hull.", "The formation energy is relative to Co's fitted energy, fcc Pt and F₂'s fitted energy.", "In our tests on five chlorides and bromides, the gap in r²SCAN with a U was up to 1.5 eV too narrow. We have tested no fluoride, whose gap may be several eV too narrow.", "r²SCAN+U can choose the wrong magnetic order, or give one to a crystal that really has none."], "caution": "Some of these results are doubtful; see the notes after them.", "structure": {"cell": {"a": 4.906, "c": 9.219}, "sites": [["Co", "2c", "1/3", "2/3", 0.25], ["Pt", "2b", 0, 0, 0], ["F", "12i", 0.0005, 0.325, 0.122]], "relaxed_in": "r²SCAN+U (U = 2.3 eV on Co)", "before_relaxation": {"source": "a calculated one from the Alexandria database", "space_group": "P-31c", "cell": {"a": 4.996, "c": 9.341}, "sites": [["Co", "2c", "1/3", "2/3", 0.25], ["Pt", "2b", 0, 0, 0], ["F", "12i", 0.0054, 0.3271, 0.122]]}}, "values": {"formation_energy_eV_per_atom": -1.874, "energy_above_hull_meV_per_atom": 11, "band_gap_eV": 2.28, "gap_is_direct": false, "least_direct_gap_eV": 2.35, "density_g_per_cm3": 6.36, "volume_Å3_per_atom": 12.01, "magnetic_order": "ferromagnetic", "kind_of_order_is_decided_in_this_method": false, "net_moment_μB_per_formula_unit": 3.0, "formation_energy_with_spin_orbit_eV_per_atom": -1.893, "band_gap_with_spin_orbit_eV": 2.2, "dimensions_of_bonding": 3, "is_polar": false, "nearest_neighbours_Å": {"Pt–F": 1.95, "Co–F": 2.03}, "neighbours": {"Co": "6 F at 2.03 Å [CoF₆ octahedron]", "Pt": "6 F at 1.95 Å [PtF₆ octahedron]", "F": "1 Pt at 1.95 Å and 1 Co at 2.03 Å (Pt–F–Co 133°)"}, "shortest_distances_of_other_pairs_Å": {"Co–Pt": 3.65}, "lowest_mixture_of_other_formulas": [{"formula": "PtF4", "space_group": "Fdd2", "share_of_atoms": 0.625, "formation_energy_eV_per_atom": -1.457, "structure_is_from": "the Materials Project"}, {"formula": "CoF2", "space_group": "P4_2/mnm", "share_of_atoms": 0.375, "formation_energy_eV_per_atom": -2.363, "structure_is_from": "the Materials Project"}], "energy_above_that_mixture_meV_per_atom": -77}, "measured": ["Measured on CoPtF6 (LiSbF6 type, R-3): density 6.09 g/cm³ (powder).", "Measured on CoPtF6 (R-3): volume 12.46 Å³/atom (diffraction)."], "notes_on_the_results": {"notes": ["Through its 6 F, Co shares corners with 6 Pt. Through its 6 F, Pt shares corners with 6 Co.", "The crystal lies 11 meV per atom above another structure of this formula, a measured one (COD 1536613) in space group R-3. That structure has a formation energy of −1.885 eV per atom and 12.4 Å³ per atom, and is listed with 8 atoms in its primitive cell. On its own mesh of k-points, that structure's gap is 2.5 eV in r²SCAN+U (a full calculation may find another magnetic order, and a gap that differs by about 1 eV).", "The magnetic order is undecided, since the lowest states are too close to rank with confidence.", "Occupations of the d shells' natural orbitals, out of 1 for each spin, with U = 2.3 eV on Co: Co, majority 1.00 × 3, 0.99 × 2 and minority 0.99 × 2, 0.08 × 2, 0.03.", "The electrons with a U may settle in several states, and this is the lowest that a search found in this cell.", "The band gap is indirect, from Γ to M. Both edges of the gap belong to the minority spin. The least direct gap within one spin lies at M."]}, "run_times": {"relaxation_and_ground_state": ["The learned potential PET-OMat, first guess at the structure, which DFT may not use (16 atoms): 9 s on 4 vCPUs (AMD EPYC).", "Our DFT code, r²SCAN+U single point, 9 runs (16 atoms): from 7 s (48 k-points, light settings) to 15 s (75 k-points, spin-polarised) on 4 vCPUs (AMD EPYC), summing to 97 s.", "Our DFT code, r²SCAN+U single point, 6 runs (spin-polarised): from 9 s (32 atoms, 24 k-points, light settings) to 36 s (32 atoms, 128 k-points) on 16 vCPUs (AMD EPYC), summing to 96 s.", "Our DFT code, r²SCAN+U search for the lowest filling of the orbitals, 2 runs (16 atoms, 18 k-points, spin-polarised, light settings): 9 to 45 s each on 4 vCPUs (AMD EPYC).", "Our DFT code, r²SCAN+U relaxation (16 atoms, 75 k-points, spin-polarised, 6 steps): 11 s on 16 vCPUs (AMD EPYC).", "Our DFT code, r²SCAN+U single point with band energies, 2 runs (16 atoms, 256 k-points, spin-polarised): 11 s (bands at 8 k-points) and 16 s (bands at 54 k-points) on 16 vCPUs (AMD EPYC).", "Our DFT code, r²SCAN+U single point with band energies (16 atoms, 48 k-points, bands at 13 k-points, spin-polarised): 14 s on 4 vCPUs (AMD EPYC).", "Our DFT code, r²SCAN+U+SOC single point with band energies (16 atoms, 48 k-points, bands at 13 k-points): 14 s on 16 vCPUs (AMD EPYC).", "Together these used 51 vCPU-minutes."]}}